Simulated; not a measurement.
{"formula": "Ba2Au4Ge5", "space_group": "Fmmm", "property": "plasma frequency and Fermi velocity", "method": {"name": "r²SCAN", "program": "The DFT code and BoltzTraP2 26.3.1", "known_error": "In our tests on 28 metals, its plasma frequencies missed the measured ones by 13% in the median and were mostly too high, most of all in the magnets Fe and FeSn, at 1.7 and 2.6 times the measured."}, "notes": ["BoltzTraP2 interpolated the bands from 7069 irreducible k-points. The sums over the Fermi surface are at 300 K, without spin–orbit coupling. The plasma frequency is Drude's, unscreened. All electrons are taken to have one mean free path λ, which isn't calculated. Correlations that make electrons heavier are left out."], "structure": {"cell": {"a": 6.354, "b": 10.446, "c": 15.392}, "sites": [["Ba", "8i", 0, 0, 0.3621], ["Au", "16m", 0, 0.1421, 0.141], ["Ge", "4a", 0, 0, 0], ["Ge", "8e", 0.25, 0.25, 0], ["Ge", "8f", 0.25, 0.25, 0.25]], "relaxed_in": "r²SCAN", "starting_structure": "a calculated one from the Alexandria database"}, "values": {"plasma_frequency_eV": 3.71, "rms_fermi_velocity_1e5_m_per_s": 4.72, "resistivity_times_mean_free_path_1e-16_ohm_m2": 20.5, "lowest_plasma_frequency_eV": 3.09, "highest_plasma_frequency_eV": 4.2, "resistivity_times_mean_free_path_along_best_axis_1e-16_ohm_m2": 16.1, "resistivity_times_mean_free_path_along_worst_axis_1e-16_ohm_m2": 30.0}, "ground_state": {"method": "r²SCAN", "program": "dft", "energy_above_hull_meV_per_atom": 135, "magnetic_order": "none"}, "notes_on_the_results": {"notes": ["The plasma frequency is 4.20 eV along a, 3.76 along c and 3.09 along b, with a root mean square of 3.71. On their own k-mesh, these sums have 0.55 states per eV and atom at the Fermi level.", "The resistivity times λ is 16.1 × 10⁻¹⁶ Ω m² along a, 19.5 along c and 30.0 along b, with a harmonic mean of 20.5."]}, "run_times": {"this_property": ["r²SCAN single point with band energies, 17 runs (11 atoms, 192 k-points): from 22 s (bands at 320 k-points) to 1.8 min (bands at 1,178 k-points) on 16 vCPUs, summing to 16 min.", "BoltzTraP2, band interpolation and Boltzmann transport, 5 runs (11 atoms): from 5 s (7 bands, 177 irreducible k-points) to 35 s (7 bands, 2,533 irreducible k-points) on 4 vCPUs (Intel Xeon), summing to 65 s.", "BoltzTraP2, band interpolation and Boltzmann transport (11 atoms, 7 bands, 7,069 irreducible k-points): 2.8 min on 32 vCPUs (AMD EPYC).", "Together these used 6.0 vCPU-hours."]}}